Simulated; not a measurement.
{"material": "amorphous SiO₂/largely crystalline HfO₂ with an oxide layer of 50% Rb and 50% Tb", "family": "dipole layers between amorphous silica and largely crystalline hafnia", "design": {"dopant": "Rb", "codopant": "Tb", "share": 50}, "added_cations_1e14_per_cm2": {"Rb": 3.63, "Tb": 3.63}, "method": "Learned potentials made this structure. NEP89 quenched the two films, and PET-MAD relaxed them, and then, with every mass set to 25 u, melted the middle of the stack at 5000 K, held it at 3200 K for 4.5 ps, cooled it to 1400 K in 9 ps and then to 100 K, and relaxed it. r²SCAN in our DFT code at 500 eV (PAW, Γ point, dipole correction) then relaxed it for up to 12 steps, towards 0.12 eV/Å. Atoms tagged 0 stayed where the potentials put them, and those tagged 2 moved as one body. The undoped stacks' and crystalline oxides' values were calculated beforehand in our DFT code, with the same PAW files. A threshold shift is the vacuum step of a blank, which is the same stack with a layer of HfO₂, less this stack's. The learned potential is poor for open 4f shells, so it melted Y in place of Tb, and only the DFT relaxation tells the two apart. There Tb is trivalent, with its 4f electrons held in the core, so their levels are left out of the gap.", "check_against_measurements": "This method missed its check: for six elements, differences between mean shifts were 0.32 V off, where 0.25 was allowed and predicting no change gives 0.44. That supports a large change's direction, and not its size. The other quantities are unchecked. No measured shift was compared for Rb. No measured shift was compared for Tb.", "limits": "There is no silicon channel, gate metal or fixed charge, and the layer was put at the interface by hand. The potentials have no explicit long-range electrostatics. PET-MAD's energies favour large dipoles more than r²SCAN's do, so it probably exaggerates differences between layers. The slab's free faces can set its gap. The melt's height is fixed by an assumed volume for each oxide, which the added thickness mostly repeats.", "note": "This is one small glass. Its step scatters from glass to glass by 0.6 to 1.2 V, depending on the layer, so only the mean of many is a prediction. A state's shares are as our DFT code divides it among the atoms, and another division would give other shares.", "caution": "Some of these results are doubtful; see the notes after them.", "zero_of_the_shifts": "The blank only adds HfO₂ to HfO₂, which should shift nothing, yet its vacuum step lies 0.26 ± 0.05 V from that of the stack with no layer, for an unknown cause. So the zero of these shifts is unsure by about that much, and those from the blank were mostly more negative than the measured ones.", "threshold_shift_of_all_cells_V": {"mean": -1.155, "standard_error": 0.095, "cells": 125, "mean_from_the_stack_with_no_layer": -0.887}, "r2SCAN": {"vacuum_step_hafnia_less_silica_eV": -0.044, "slab_gap_eV": 3.587, "highest_filled_state_shares": {"O": 0.94, "Si": 0.01, "Hf": 0.03, "Tb": 0.01, "Rb": 0.0}, "lowest_empty_state_shares": {"O": 0.58, "Si": 0.39, "Hf": 0.0, "Tb": 0.0, "Rb": 0.02}, "threshold_shift_V": -1.295, "largest_force_left_eV_per_angstrom": 0.673, "dopants": {"Rb": {"effective_coordination_number": 6.57, "oxygen_bond_angstrom": 2.982, "share_of_its_oxygens_on_Si": 0.72, "share_of_its_oxygens_on_Hf": 0.34}, "Tb": {"effective_coordination_number": 5.37, "oxygen_bond_angstrom": 2.284, "share_of_its_oxygens_on_Si": 0.22, "share_of_its_oxygens_on_Hf": 0.78}}, "Si_O_Si_bridges": 44, "oxygens_on_one_Si": 8, "O_O_bonds": 0}, "structure_from_the_learned_potentials": {"cell_angstrom": [10.5, 10.5, 30.0], "elements": "O Si O O O O Si O O O Si O O O Si O O Si O Si O Si O O O Si O Si Si O Si Si O O O O Si O O O O O Si O O O O O Si Si Si Si O O O O O O O O Si O O Si Si Si O O Si O Si O Hf O O O Hf Hf Hf O O O Hf Hf O O O Hf Hf O O Hf O O O O Hf O O Hf Hf Hf O O O O O O Hf O Hf O O O O O Hf O Hf Hf O Hf O Hf O O O O O O Hf O Hf O O O O O Hf Hf O O O O Tb O O Rb O O O O O O Rb Tb Rb Tb Tb Rb", "tags": "1010111101100101101110101000101111011100001000010010101001000001011011002222222111221221121211111221122211222111212121212121212122112212121112111111111111111111", "positions_angstrom": [[6.887, 0.719, 11.826], [9.276, 6.598, 9.119], [2.699, 0.102, 11.755], [2.996, 5.014, 5.402], [6.284, 3.057, 10.851], [6.183, 9.307, 13.524], [1.843, 3.891, 13.377], [8.806, 2.374, 11.17], [1.563, 6.036, 7.133], [8.732, 6.18, 10.563], [2.909, 0.88, 13.228], [9.256, 2.443, 7.687], [2.486, 1.594, 9.127], [7.909, 4.327, 15.321], [8.118, 1.306, 7.576], [10.175, 1.425, 13.358], [4.535, 7.218, 12.871], [5.619, 5.34, 8.673], [4.55, 1.486, 10.509], [4.681, 3.173, 10.483], [7.948, 5.87, 13.199], [3.418, 9.474, 7.656], [6.871, 6.642, 15.68], [8.483, 7.932, 8.601], [6.809, 1.188, 14.514], [4.455, 5.193, 6.105], [5.246, 6.572, 5.743], [1.819, 4.564, 6.47], [6.13, 0.43, 13.299], [4.248, 5.209, 7.763], [3.941, 10.468, 10.694], [1.668, 2.721, 9.949], [3.013, 3.536, 10.535], [0.494, 3.858, 12.361], [0.328, 7.123, 9.066], [6.887, 7.622, 11.623], [10.21, 2.39, 12.104], [2.97, 5.1, 13.073], [0.644, 3.569, 8.974], [4.739, 2.2, 7.819], [10.146, 8.079, 6.692], [4.772, 8.794, 7.08], [8.342, 6.93, 12.019], [6.522, 4.073, 8.154], [7.016, 1.912, 6.542], [3.622, 9.763, 9.259], [6.17, 6.789, 8.201], [2.016, 0.231, 14.39], [5.922, 2.996, 7.063], [5.887, 7.631, 6.828], [7.339, 1.818, 10.69], [8.675, 8.676, 7.175], [2.641, 2.488, 13.141], [8.685, 10.321, 7.224], [0.762, 1.852, 10.936], [0.257, 4.085, 6.367], [2.465, 3.141, 6.991], [9.549, 7.843, 12.408], [2.119, 8.528, 7.509], [7.323, 1.287, 8.99], [10.026, 3.853, 7.82], [3.101, 0.407, 6.923], [5.366, 3.873, 5.803], [5.638, 8.317, 12.357], [0.922, 7.451, 7.572], [7.098, 5.477, 14.536], [5.55, 5.064, 14.049], [9.201, 5.213, 8.22], [4.178, 5.948, 13.905], [4.99, 4.854, 10.092], [3.167, 1.871, 7.671], [7.318, 8.254, 6.338], [9.726, 2.493, 23.068], [8.371, 9.497, 24.529], [3.12, 5.993, 24.539], [8.37, 5.993, 24.53], [9.738, 5.992, 23.061], [7.069, 4.241, 24.168], [9.738, 9.494, 23.06], [9.308, 6.086, 20.745], [6.633, 2.779, 17.242], [4.442, 9.42, 20.943], [1.824, 7.743, 24.168], [7.075, 7.744, 24.16], [3.963, 2.514, 20.866], [8.312, 0.757, 22.578], [5.921, 2.495, 24.596], [0.25, 2.636, 19.111], [8.392, 7.957, 20.324], [3.062, 4.236, 22.587], [9.217, 4.063, 18.77], [1.816, 0.745, 24.176], [3.856, 4.575, 18.39], [7.153, 7.754, 18.737], [0.902, 10.152, 17.134], [9.297, 1.783, 16.035], [5.701, 9.349, 18.874], [0.668, 2.493, 24.598], [5.591, 4.241, 22.784], [3.311, 0.616, 20.37], [3.25, 4.301, 20.233], [4.486, 5.994, 23.066], [0.342, 4.241, 22.785], [5.93, 5.998, 24.588], [4.27, 7.902, 18.655], [7.022, 2.371, 20.395], [3.075, 7.746, 22.584], [5.59, 0.747, 22.784], [4.474, 2.495, 23.075], [4.439, 0.408, 18.776], [0.432, 9.895, 19.014], [4.078, 5.984, 20.979], [5.932, 9.492, 24.59], [7.062, 9.689, 20.354], [5.601, 7.745, 22.772], [1.84, 6.788, 19.339], [7.069, 0.746, 24.167], [9.444, 0.848, 18.896], [4.486, 9.495, 23.068], [0.117, 0.411, 15.395], [3.112, 2.496, 24.556], [3.201, 7.772, 20.398], [8.313, 4.234, 22.579], [8.034, 4.086, 20.493], [0.679, 5.997, 24.592], [1.569, 1.21, 19.591], [3.12, 9.496, 24.54], [1.973, 9.383, 20.22], [0.342, 0.748, 22.785], [3.061, 0.757, 22.589], [7.423, 1.291, 16.377], [4.905, 9.3, 11.284], [1.817, 4.24, 24.175], [8.362, 2.495, 24.547], [0.826, 2.759, 17.302], [0.353, 7.744, 22.775], [6.712, 5.117, 19.628], [8.326, 7.746, 22.574], [8.218, 0.859, 20.521], [10.494, 5.962, 18.791], [9.591, 9.552, 20.92], [0.678, 9.491, 24.591], [8.995, 6.07, 17.303], [9.398, 9.422, 15.422], [7.027, 4.929, 17.523], [1.005, 5.684, 17.109], [6.843, 10.023, 17.277], [0.836, 7.392, 14.386], [9.585, 2.479, 20.991], [3.584, 6.453, 15.288], [4.545, 0.83, 13.372], [1.272, 4.251, 19.829], [9.855, 8.069, 18.819], [1.26, 4.119, 14.817], [2.686, 6.522, 10.671], [3.061, 6.283, 17.404], [10.108, 9.839, 10.893], [8.194, 8.092, 16.748], [10.092, 4.079, 16.134], [3.526, 2.14, 16.738]]}, "structure_after_r2SCAN": {"cell_angstrom": [10.5, 10.5, 30.0], "elements": "O Si O O O O Si O O O Si O O O Si O O Si O Si O Si O O O Si O Si Si O Si Si O O O O Si O O O O O Si O O O O O Si Si Si Si O O O O O O O O Si O O Si Si Si O O Si O Si O Hf O O O Hf Hf Hf O O O Hf Hf O O O Hf Hf O O Hf O O O O Hf O O Hf Hf Hf O O O O O O Hf O Hf O O O O O Hf O Hf Hf O Hf O Hf O O O O O O Hf O Hf O O O O O Hf Hf O O O O Tb O O Rb O O O O O O Rb Tb Rb Tb Tb Rb", "tags": "1010111101100101101110101000101111011100001000010010101001000001011011002222222111221221121211111221122211222111212121212121212122112212121112111111111111111111", "positions_angstrom": [[7.002, 0.827, 11.791], [9.276, 6.598, 9.119], [2.825, 0.174, 11.704], [2.996, 5.014, 5.402], [6.323, 3.126, 10.8], [6.214, 9.486, 13.49], [1.944, 4.132, 13.017], [8.859, 2.534, 11.055], [1.563, 6.036, 7.133], [8.742, 6.164, 10.541], [2.993, 1.08, 13.08], [9.256, 2.443, 7.687], [2.486, 1.594, 9.127], [7.956, 4.385, 15.204], [8.118, 1.306, 7.576], [10.268, 2.042, 13.41], [4.888, 7.226, 12.591], [5.619, 5.34, 8.673], [4.635, 1.534, 10.432], [4.714, 3.223, 10.452], [7.792, 5.734, 12.933], [3.418, 9.474, 7.656], [7.029, 6.768, 15.418], [8.483, 7.932, 8.601], [6.868, 1.399, 14.408], [4.455, 5.193, 6.105], [5.246, 6.572, 5.743], [1.819, 4.564, 6.47], [6.18, 0.606, 13.23], [4.248, 5.209, 7.763], [4.039, 10.529, 10.626], [1.665, 2.726, 9.964], [3.064, 3.554, 10.424], [0.774, 4.021, 11.788], [0.328, 7.123, 9.066], [7.294, 7.974, 11.67], [10.292, 2.618, 11.931], [3.174, 5.239, 12.757], [0.644, 3.569, 8.974], [4.739, 2.2, 7.819], [10.146, 8.079, 6.692], [4.772, 8.794, 7.08], [8.488, 6.86, 12.018], [6.522, 4.073, 8.154], [7.016, 1.912, 6.542], [3.622, 9.763, 9.259], [6.17, 6.789, 8.201], [2.098, 0.456, 14.235], [5.922, 2.996, 7.063], [5.887, 7.631, 6.828], [7.4, 1.918, 10.626], [8.675, 8.676, 7.175], [2.721, 2.686, 12.997], [8.685, 10.321, 7.224], [0.76, 1.754, 10.891], [0.257, 4.085, 6.367], [2.465, 3.141, 6.991], [9.799, 7.47, 12.605], [2.119, 8.528, 7.509], [7.323, 1.287, 8.99], [10.026, 3.853, 7.82], [3.101, 0.407, 6.923], [5.366, 3.873, 5.803], [5.877, 8.476, 12.253], [0.922, 7.451, 7.572], [7.139, 5.497, 14.389], [5.559, 5.055, 14.045], [9.201, 5.213, 8.22], [4.338, 6.057, 13.633], [5.02, 4.925, 10.104], [3.167, 1.871, 7.671], [7.318, 8.254, 6.338], [10.441, 2.579, 22.606], [9.086, 9.583, 24.066], [3.836, 6.079, 24.076], [9.086, 6.078, 24.068], [10.454, 6.078, 22.599], [7.784, 4.326, 23.705], [10.454, 9.58, 22.597], [10.003, 6.18, 20.284], [6.76, 2.932, 17.186], [5.09, 9.478, 20.465], [2.539, 7.829, 23.706], [7.791, 7.83, 23.697], [4.786, 2.552, 20.424], [9.028, 0.843, 22.116], [6.636, 2.581, 24.134], [0.997, 2.697, 18.612], [8.898, 8.033, 19.915], [3.778, 4.321, 22.125], [10.037, 4.197, 18.349], [2.531, 0.831, 23.713], [4.758, 4.898, 17.912], [7.561, 7.778, 18.39], [1.466, 10.05, 16.841], [9.402, 2.029, 16.016], [6.205, 9.406, 18.564], [1.384, 2.579, 24.135], [6.307, 4.327, 22.321], [3.938, 0.714, 19.945], [4.158, 4.335, 19.786], [5.202, 6.079, 22.603], [1.058, 4.327, 22.323], [6.646, 6.084, 24.126], [4.726, 8.013, 18.235], [7.8, 2.483, 19.884], [3.79, 7.831, 22.122], [6.306, 0.833, 22.321], [5.189, 2.58, 22.612], [4.993, 0.494, 18.32], [1.047, 9.877, 18.725], [4.702, 6.118, 20.512], [6.647, 9.578, 24.127], [7.71, 9.796, 19.939], [6.316, 7.831, 22.309], [2.221, 7.093, 18.873], [7.784, 0.832, 23.704], [10.174, 0.893, 18.498], [5.201, 9.581, 22.605], [0.508, 0.765, 15.541], [3.827, 2.582, 24.094], [3.706, 7.865, 19.984], [9.028, 4.32, 22.117], [8.824, 4.181, 20.048], [1.394, 6.083, 24.13], [2.256, 1.236, 19.053], [3.835, 9.582, 24.077], [2.574, 9.534, 20.02], [1.058, 0.834, 22.322], [3.776, 0.843, 22.126], [7.578, 1.504, 16.235], [5.094, 9.414, 11.174], [2.533, 4.326, 23.712], [9.078, 2.581, 24.085], [1.25, 2.497, 16.65], [1.068, 7.83, 22.313], [7.418, 5.271, 19.412], [9.041, 7.831, 22.112], [8.919, 0.933, 20.068], [10.9, 6.178, 18.257], [10.224, 9.585, 20.483], [1.394, 9.576, 24.128], [9.449, 6.197, 16.802], [9.74, 9.774, 15.226], [6.97, 5.104, 17.336], [1.538, 5.545, 16.805], [7.318, 10.13, 17.005], [1.17, 7.677, 14.462], [10.362, 2.562, 20.498], [3.707, 6.755, 14.906], [4.618, 1.051, 13.282], [2.301, 4.107, 19.283], [10.215, 8.216, 18.328], [1.149, 4.575, 14.291], [2.775, 6.766, 10.507], [3.499, 6.448, 17.036], [9.546, 10.053, 12.248], [8.556, 8.228, 16.362], [10.212, 4.174, 15.834], [4.05, 2.26, 16.253]]}, "notes_on_the_results": {"known_limit": "Where our DFT code holds a lanthanide's 4f shell in the core, it uses pslibrary's PAW files with an added f projector. That projector was set by agreement with VASP, so a repeat in VASP isn't wholly independent. "}, "run_times": ["melt and quench of 2 cells with the learned potential PET-MAD, 64 runs (160 atoms): 2,003 to 4,885 s each on 4 vCPUs (AMD EPYC, Intel Xeon).", "r²SCAN relaxation in our DFT code, 125 runs (160 atoms): 117 to 984 s each on 16 vCPUs (AMD EPYC, Intel Xeon).", "HSE06 single point in our DFT code, 4 runs (160 atoms): 508 to 634 s each on 16 vCPUs (AMD EPYC)."]}